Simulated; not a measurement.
{"material": "amorphous Si₈₈B₁₂ oxynitride with 79% N", "family": "silicate glasses and oxynitrides", "design": {"base": "Si", "second": "B", "second_percent": 12, "third": null, "third_percent": 0, "fourth": null, "fourth_percent": 0, "nitrogen": 79}, "nominal_atomic_percent": {"B": 5.02, "N": 45.96, "O": 12.22, "Si": 36.81}, "method": "One cell of this glass, which learned potentials quenched from the melt and DFT then relaxed. One cell's values scatter about the glass's. Springs kept the hot anions from pairing. So fast a quench leaves more disorder than a real glass has, and the composition may really crystallise or unmix. VASP then calculated the cells in r²SCAN+rVV10 at one k-point, without spin. A cell counts as relaxed if no force is over 0.15 eV/Å. A learned potential proposes how the ions follow a strain or a field, and directions in which it slides are pinned. That can leave one cell's modulus a fifth too high. The moduli are Voigt's averages, an upper bound. Neighbours are counted within 1.32 times the cation's usual distance to its three nearest anions, and their means are over the cations. The mean bond length averages each kind of bond's median. The formation energy is from the elements' crystals and molecules, whose runs had their own cutoff and k-meshes, with no correction. The electrons' responses are plain r²SCAN's. The spectrum is of independent electrons on a finer mesh, with the empty bands raised by HSE06's shift. Tauc's line is fitted where α is 30,000 to 200,000 per cm, and no gap is given where it ends well below the cells' lowest transitions. The index is at 633 nm, from ε∞ in a finite field, with that spectrum's dispersion.", "check_against_measurements": {"summary": "Against measurements on dense films and bulk glasses of oxides and oxynitrides, this method's mean error, and its root-mean-square error in a change, were: density 1% low and 5% (45 cases); Young's modulus 18% low and 21% (29 cases); index 1% high and 3% (34 cases); dielectric constant κ 3% low and 37% (76 cases); Tauc gap 13% low and 23% (31 cases, and 1 with no value). Over amorphous materials of all sorts, they were 1% high and 2% for 50 bond lengths, and 1% high and 13% for 53 coordination numbers. No formation energy or thermal conductivity was compared.", "properties": {"density": {"bar": "met", "least_change_taken_as_resolved": "12%"}, "Young's modulus": {"bar": "missed, with an error in a change of 21% (23% among films), against a bar of 11% and 64% for predicting no change", "least_change_taken_as_resolved": "26%"}, "refractive index": {"bar": "missed, with an error in a change of 4.1% among films, against a bar of 3.5% and 19% for predicting no change", "least_change_taken_as_resolved": "7%"}, "dielectric constant κ": {"bar": "missed, with an error in a change of 37% (45% among films), against a bar of 15% and 90% for predicting no change", "least_change_taken_as_resolved": "57%"}, "Tauc gap": {"bar": "missed, with an error in a change of 23%, against a bar of 9% and 39% for predicting no change", "least_change_taken_as_resolved": "26%"}, "mean bond length": {"bar": "missed, with an error in a change of 2.7% among films, against a bar of 2% and 22% for predicting no change", "least_change_taken_as_resolved": "4%"}, "mean coordination number": {"bar": "missed, with an error in a change of 13% (15% among films), against a bar of 10% and 69% for predicting no change", "least_change_taken_as_resolved": "17%"}}}, "atoms_in_the_cell": {"B": 5, "N": 45, "O": 12, "Si": 36}, "density_g_per_cm3": 2.881, "youngs_modulus_gpa": 212.303, "mean_coordination": 3.878, "mean_bond_length_angstrom": 1.698, "formation_energy_ev_per_atom": -1.39, "static_dielectric_constant": 8.01, "refractive_index": 1.929, "tauc_gap_ev": 4.635, "bulk_modulus_gpa": 140.812, "shear_modulus_gpa": 85.008, "electronic_dielectric_constant": 3.626, "hse06_gap_between_levels_at_gamma_ev": 4.772, "failures": [], "structure_from_the_learned_potential": {"cubic_cell_side_angstrom": 10.285, "positions_angstrom": {"B": [[8.344, 6.477, 1.657], [4.152, 0.356, 0.36], [1.735, 2.765, 8.144], [1.499, 8.55, 5.163], [3.456, 4.056, 1.297]], "N": [[5.864, 10.283, 5.182], [6.491, 3.924, 7.645], [5.659, 6.239, 6.382], [6.146, 6.416, 8.983], [3.183, 2.974, 7.787], [1.191, 9.985, 4.996], [9.482, 8.231, 8.533], [7.337, 2.739, 1.633], [3.078, 0.456, 6.727], [6.94, 10.19, 2.525], [3.342, 6.288, 8.104], [3.419, 0.886, 9.508], [1.086, 5.062, 3.795], [9.482, 4.0, 6.412], [8.86, 5.596, 8.419], [0.487, 0.02, 10.039], [8.529, 9.769, 4.711], [0.932, 1.84, 7.403], [10.068, 9.134, 2.359], [2.446, 7.951, 6.059], [5.68, 1.136, 7.618], [7.248, 4.859, 5.08], [2.237, 2.604, 5.093], [9.044, 3.58, 3.529], [4.908, 3.257, 5.587], [8.446, 7.007, 0.362], [8.647, 6.976, 6.132], [2.596, 4.576, 0.311], [5.486, 2.19, 3.437], [6.67, 7.629, 4.103], [9.421, 6.388, 2.565], [5.519, 0.759, 0.689], [4.928, 3.986, 1.354], [4.666, 8.668, 7.553], [9.12, 10.157, 7.218], [7.496, 2.113, 5.702], [0.869, 6.179, 9.89], [3.195, 9.635, 0.94], [8.333, 10.072, 0.089], [0.766, 3.548, 8.901], [0.499, 7.849, 4.402], [10.075, 3.998, 1.308], [8.49, 2.142, 8.409], [3.088, 3.509, 2.643], [6.807, 6.023, 1.736]], "O": [[2.161, 8.927, 8.59], [9.69, 1.356, 1.986], [7.351, 4.373, 10.061], [1.903, 7.451, 2.08], [2.969, 5.041, 5.832], [3.614, 7.082, 0.231], [5.034, 5.274, 3.628], [4.525, 7.673, 2.548], [7.04, 8.731, 7.049], [6.09, 8.449, 0.437], [10.044, 1.637, 5.253], [0.813, 6.075, 6.993]], "Si": [[2.153, 10.0, 9.819], [4.963, 6.96, 7.803], [7.241, 5.084, 8.638], [9.42, 9.942, 8.948], [0.431, 7.551, 2.748], [8.449, 3.608, 5.112], [9.731, 10.26, 1.136], [10.038, 4.825, 2.888], [6.951, 9.406, 4.062], [9.631, 6.796, 9.401], [5.934, 4.552, 6.158], [3.042, 9.103, 7.202], [5.688, 6.66, 3.036], [1.453, 1.196, 5.872], [9.857, 2.884, 7.797], [4.726, 3.71, 3.108], [7.14, 6.574, 5.422], [8.667, 8.466, 7.05], [5.793, 9.771, 6.868], [6.803, 9.853, 0.806], [8.798, 0.797, 5.811], [9.558, 5.645, 6.851], [5.817, 1.765, 5.061], [9.009, 2.803, 2.002], [0.866, 4.446, 0.047], [2.631, 6.098, 9.686], [3.287, 3.461, 6.156], [3.309, 8.024, 1.512], [1.968, 3.724, 3.867], [10.097, 9.433, 4.071], [7.044, 2.286, 7.631], [2.362, 6.326, 6.672], [6.244, 1.467, 2.103], [6.742, 7.022, 0.142], [3.902, 1.394, 7.944], [6.553, 4.185, 1.115]]}}, "structure_relaxed_by_dft": {"cubic_cell_side_angstrom": 10.285, "positions_angstrom": {"B": [[8.335, 6.485, 1.657], [4.148, 0.36, 0.35], [1.744, 2.769, 8.146], [1.512, 8.553, 5.158], [3.459, 4.06, 1.306]], "N": [[5.874, 10.278, 5.178], [6.499, 3.918, 7.639], [5.67, 6.242, 6.385], [6.142, 6.405, 8.987], [3.192, 2.983, 7.783], [1.191, 9.991, 5.005], [9.488, 8.238, 8.537], [7.335, 2.744, 1.64], [3.083, 0.453, 6.722], [6.928, 10.181, 2.514], [3.344, 6.295, 8.101], [3.408, 0.896, 9.506], [1.066, 5.076, 3.817], [9.493, 3.993, 6.423], [8.864, 5.597, 8.421], [0.483, 0.038, 10.039], [8.535, 9.782, 4.691], [0.943, 1.838, 7.409], [10.065, 9.131, 2.349], [2.465, 7.953, 6.05], [5.68, 1.136, 7.609], [7.264, 4.857, 5.091], [2.235, 2.616, 5.1], [9.039, 3.572, 3.533], [4.912, 3.266, 5.568], [8.439, 7.009, 0.365], [8.662, 6.976, 6.132], [2.599, 4.573, 0.312], [5.477, 2.176, 3.438], [6.681, 7.63, 4.099], [9.401, 6.388, 2.571], [5.516, 0.762, 0.676], [4.928, 3.965, 1.358], [4.671, 8.669, 7.56], [9.115, 10.146, 7.205], [7.497, 2.11, 5.704], [0.871, 6.183, 9.895], [3.197, 9.628, 0.931], [8.328, 10.076, 0.085], [0.767, 3.54, 8.915], [0.514, 7.858, 4.389], [10.076, 4.004, 1.316], [8.497, 2.117, 8.397], [3.077, 3.535, 2.657], [6.787, 6.026, 1.737]], "O": [[2.155, 8.931, 8.588], [9.678, 1.351, 2.0], [7.349, 4.379, 10.067], [1.899, 7.446, 2.071], [2.975, 5.047, 5.821], [3.622, 7.072, 0.235], [5.039, 5.27, 3.636], [4.515, 7.673, 2.558], [7.039, 8.724, 7.047], [6.084, 8.449, 0.427], [10.043, 1.648, 5.263], [0.824, 6.072, 6.999]], "Si": [[2.15, 10.006, 9.819], [4.97, 6.959, 7.807], [7.248, 5.079, 8.635], [9.414, 9.954, 8.941], [0.425, 7.54, 2.741], [8.461, 3.599, 5.122], [9.724, 10.263, 1.134], [10.029, 4.828, 2.9], [6.957, 9.405, 4.053], [9.629, 6.802, 9.407], [5.94, 4.556, 6.154], [3.045, 9.102, 7.205], [5.682, 6.663, 3.046], [1.457, 1.205, 5.868], [9.865, 2.878, 7.808], [4.719, 3.704, 3.126], [7.152, 6.575, 5.424], [8.665, 8.456, 7.059], [5.791, 9.769, 6.858], [6.796, 9.852, 0.795], [8.799, 0.792, 5.805], [9.567, 5.642, 6.855], [5.817, 1.758, 5.061], [9.009, 2.806, 2.003], [0.869, 4.449, 0.053], [2.634, 6.093, 9.685], [3.296, 3.468, 6.153], [3.307, 8.022, 1.513], [1.952, 3.737, 3.874], [10.106, 9.44, 4.06], [7.049, 2.281, 7.624], [2.369, 6.333, 6.666], [6.234, 1.468, 2.096], [6.736, 7.016, 0.145], [3.902, 1.397, 7.943], [6.55, 4.19, 1.122]]}}, "run_times": ["melt and quench on the learned potential PET-MAD-S 1.6 (with VASP's single points, to correct its pressure), 6 runs (98 atoms): 4,771 to 10,368 s each on 4 vCPUs (AMD EPYC, Intel Xeon).", "r²SCAN+rVV10 relaxation in VASP, 6 runs (98 atoms): 170 to 352 s each on 16 vCPUs (AMD EPYC, Intel Xeon).", "r²SCAN response to a field in VASP, 4 runs (98 atoms): 615 to 1,773 s each on 16 vCPUs (AMD EPYC, Intel Xeon).", "r²SCAN+rVV10 force constants in VASP, 4 runs (98 atoms): 385 to 638 s each on 16 vCPUs (AMD EPYC, Intel Xeon).", "r²SCAN+rVV10 elastic constants in VASP, 6 runs (98 atoms): 385 to 1,009 s each on 16 vCPUs (AMD EPYC, Intel Xeon).", "HSE06 levels in VASP, 4 runs (98 atoms): 88 to 160 s each on 16 vCPUs (AMD EPYC).", "r²SCAN optical spectrum in VASP, 4 runs (98 atoms): 206 to 842 s each on 16 vCPUs (AMD EPYC, Intel Xeon)."]}